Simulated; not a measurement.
{"formula": "Fe4(PO4)3", "space_group": "C2/c", "property": "orbital make-up of the electronic states", "method": {"name": "r²SCAN+U (U = 2.5 eV on Fe), with Löwdin's projections of the states", "program": "our DFT code", "known_error": "In our tests on eleven compounds of Cr to Ni, VASP's U, which acts on other orbitals than our DFT code's, gave the d states 1 to 9 points more of the valence edge, in one made the lowest empty state another band's, and moved the d states' centre up by up to 0.4 eV and the anion's p down by up to 0.6 in the five where those were compared, while another choice of orbitals often changes a share by 10 to 60% of itself."}, "notes": ["Our DFT code projects the states on free atoms' orbitals, made orthogonal by Löwdin's method, and our own script averages over energy, so counts and shares are approximate.", "A shell's centre is the mean energy of the middle 80% of its filled states, over all its element's atoms, and its marks are the means around their 10% and 90% points. Its count includes its share of the bonds, so a formally empty shell has one too.", "What a shell has below the lowest energy that is counted, as in the 2s bands of N, O and F, is left out, so its count can be short.", "Energies are from the valence-band top, and states are counted down to −12 eV. A shell may have gaps between its marks, so its centre is a mean and needn't be a level. Weight in a distant band can pull a mark far out, and the centre too.", "The U lowers the filled states of the shell that it acts on and raises the empty ones, so these figures depend on its size.", "The shares of the highest filled and the lowest empty state are means over any states that are degenerate with them. Those within 0.3 eV can differ, since a flatter band nearby can outweigh that state.", "The rest of the states lies in shells that aren't named, such as most elements' outer s, or in no orbital, as between the atoms. Most metals' empty p shells aren't projected on, so their neighbours' counts and shares take in part of that weight.", "The remaining notes are on the crystal's structure and ground state.", "In our tests on oxides, the gap in r²SCAN with a U missed measured ones by 0.5 eV on average, and was about as often too wide as too narrow.", "r²SCAN+U can choose the wrong magnetic order, or give one to a crystal that really has none."], "caution": "The crystal's structure or ground state is in some doubt; see the notes after the results.", "structure": {"cell": {"a": 12.143, "b": 12.539, "c": 6.526, "beta": 114.83}, "sites": [["Fe", "4e", 0, 0.0039, 0.25], ["Fe", "4e", 0, 0.2593, 0.25], ["Fe", "8f", 0.2165, 0.3434, 0.1176], ["P", "4e", 0, 0.7872, 0.25], ["P", "8f", 0.2386, 0.3887, 0.6258], ["O", "8f", 0.0435, 0.2811, 0.9633], ["O", "8f", 0.0984, 0.1318, 0.7539], ["O", "8f", 0.1238, 0.1142, 0.3242], ["O", "8f", 0.1661, 0.3368, 0.3927], ["O", "8f", 0.1983, 0.5015, 0.6336], ["O", "8f", 0.2228, 0.3186, 0.8076]], "relaxed_in": "r²SCAN+U (U = 2.5 eV on Fe)", "starting_structure": "a calculated one from the Materials Project"}, "values": {"filled_shells": {"Fe 3d": {"electrons_per_atom": 6.0, "centre_eV": -4.83, "lower_mark_eV": -7.7, "upper_mark_eV": -1.2}, "P 3p": {"electrons_per_atom": 1.0, "centre_eV": -7.1, "lower_mark_eV": -8.6, "upper_mark_eV": -4.1}, "O 2p": {"electrons_per_atom": 5.1, "centre_eV": -4.91, "lower_mark_eV": -8.6, "upper_mark_eV": -2.3}}, "shares_within_0.3_eV_of_the_valence_band_top_percent": {"Fe 3d": 88, "O 2p": 10, "P 3p": 1, "the rest": 2}, "shares_within_0.3_eV_of_the_conduction_band_bottom_percent": {"Fe 3d": 89, "O 2p": 10, "the rest": 1}, "shares_of_the_highest_filled_state_percent": {"Fe 3d": 88, "O 2p": 10, "the rest": 1}, "shares_of_the_lowest_empty_state_percent": {"Fe 3d": 90, "O 2p": 8, "P 3p": 1, "the rest": 1}}, "ground_state": {"method": "r²SCAN+U", "program": "our DFT code", "energy_above_hull_meV_per_atom": 19, "magnetic_order": "antiferromagnetic"}, "notes_on_the_results": {"notes": ["The remaining notes are on the crystal's structure and ground state.", "The electrons with a U may settle in several states, and this is the lowest that a search found in this cell."]}, "run_times": {"this_property": ["Our DFT code, r²SCAN+U single point with density of states (76 atoms, 45 k-points, 225-point k-mesh for the density of states, spin-polarised): 6.8 min on 16 vCPUs (AMD EPYC)."]}}